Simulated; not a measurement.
{"formula": "SbP2O7", "space_group": "P2_1/c", "property": "refractive index and optical absorption", "method": {"name": "r²SCAN by independent particles, moved to HSE06's gap, without excitons, local fields, phonons or spin–orbit coupling", "program": "dft", "known_error": "In our tests on 54 crystals with direct gaps over 1.2 eV, it missed the refractive index measured below the gap by 3% on average, while Abbe numbers were about a quarter too high, and absorption near the edge was often only half the measured."}, "notes": ["If p, d or f levels of Sb form a band edge, spin–orbit coupling mixes them, which can brighten a weak or forbidden transition, though not one that parity forbids, and can shrink the spread between polarisations.", "The remaining notes are on the crystal's structure and ground state.", "The gap in r²SCAN is typically 20 to 30% too narrow, by our tests."], "caution": "The crystal's structure or ground state is in some doubt; see the notes after the results.", "values": {"refractive_index_at_long_wavelengths": 1.7, "electronic_permittivity": 2.9, "refractive_index_at_589_nm": 1.73, "refractive_index_at_589_nm_by_polarisation": {"along b": 1.72, "at 25° from c": 1.72, "at 25° from a": 1.74}, "birefringence_at_long_wavelengths": 0.021, "birefringence_at_589_nm": 0.024, "abbe_number": 44, "onset_of_direct_absorption_at_1_per_μm_eV": 4.36, "onset_above_band_gap_eV": 0.14, "onset_of_direct_absorption_at_10_per_μm_eV": 6.21, "direct_absorption_at_589_nm_per_μm": 0, "efficiency_of_an_ideal_solar_cell_0.5_μm_thick_by_direct_absorption_percent": 0.0}, "structure": {"cell": {"a": 8.114, "b": 15.854, "c": 8.277, "beta": 90.04}, "sites": [["Sb", "4e", 0.1302, 0.1288, 0.4875], ["Sb", "4e", 0.3481, 0.6322, 0.5379], ["P", "4e", 0.0428, 0.1702, 0.8859], ["P", "4e", 0.2471, 0.5898, 0.1524], ["P", "4e", 0.2826, 0.0732, 0.0675], ["P", "4e", 0.4649, 0.6704, 0.9145], ["O", "4e", 0.0168, 0.1609, 0.7063], ["O", "4e", 0.1224, 0.6726, 0.522], ["O", "4e", 0.1275, 0.6601, 0.1179], ["O", "4e", 0.1277, 0.0864, 0.9509], ["O", "4e", 0.1505, 0.2428, 0.939], ["O", "4e", 0.1795, 0.5032, 0.1421], ["O", "4e", 0.2662, 0.5215, 0.6111], ["O", "4e", 0.2801, 0.1289, 0.21], ["O", "4e", 0.3465, 0.6051, 0.3114], ["O", "4e", 0.3566, 0.1553, 0.6193], ["O", "4e", 0.3547, 0.6671, 0.7637], ["O", "4e", 0.4003, 0.5972, 0.0263], ["O", "4e", 0.4295, 0.085, 0.9494], ["O", "4e", 0.4366, 0.7454, 0.4996]], "relaxed_in": "r²SCAN", "starting_structure": "a measured one from the Crystallography Open Database"}, "ground_state": {"method": "r²SCAN", "program": "dft", "energy_above_hull_meV_per_atom": 0, "magnetic_order": "none"}, "notes_on_the_results": {"notes": ["Every transition is moved up by 0.91 eV, which makes the least direct gap 4.26 eV, as in HSE06. The band gap in HSE06 is 4.22 eV, and without phonons nothing is absorbed between the two.", "The transition across r²SCAN's least direct gap, at Γ, is forbidden or nearly so: its Kane energy 2|p|²/m is under 0.01 eV. The first transition at that point whose mean Kane energy is 1 eV or more lies 2.03 eV higher.", "Some polarisation reaches 1 per μm at 4.34 eV, and at 4.44 eV all of them do, a spread of 0.10 eV. The first polarisation lies at 41° from a and the last at 42° from a, 84° apart.", "Up to 11 eV, the mean ε₂, smoothed, has peaks of 0.22 at 4.6 eV, 2.5 at 6.4 eV, 2.2 at 6.8 eV and 3.1 at 7.2 eV.", "The onsets share the error of HSE06's gap. In our tests on crystals other than halides to which it gave 4 to 6 eV, HSE06 missed 14 measured band gaps by 0.4 eV on average, nearly always too narrow, and 28 edges of absorption by as much, either way.", "The remaining notes are on the crystal's structure and ground state.", "The crystal's relaxation moved far from the starting structure."]}, "run_times": {"this_property": ["HSE06 single point with band energies (80 atoms, 6 k-points, bands at 6 k-points): 2.0 min on 32 vCPUs (AMD EPYC).", "r²SCAN single point with independent-particle optics, 2 runs (80 atoms, 16 k-points): 57 s (1 k-point for the optics, 122 empty bands) and 34 min (230 empty bands) on 16 vCPUs (AMD EPYC).", "Together these used 10 vCPU-hours."]}}